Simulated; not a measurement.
{"series": "Ga adatoms on metals' bcc (110) faces", "what_changes": "the substrate's metal", "about": "These values are gathered from the members' own records, and the series may have further members that aren't given here. A pair of members is compared in the methods that have both. The methods disagree on it if two put it in opposite orders, each by more than any stated margin, and it's otherwise too close to tell if one is within that margin. Signs are counted likewise. A percentage is null where the mean size is within the margin. Agreement between methods doesn't show that they're right.", "quantities": [{"quantity": "barrier for hopping, in the easiest direction, in eV", "methods_and_checks": ["Plane-wave PAW in the DFT code. Sites and paths were searched on a learned potential that was corrected to each member's first method, and were converged in every semilocal one, while any hybrid's values are single points. A barrier for hopping is the highest saddle on the lowest route that was found from the adatom's lowest site to a copy of it, less that site's energy. On flat faces, mostly of metals, r²SCAN+rVV10's barriers have a median error of 26% against 87 measurements, which misses our mark of 20%."], "members": [{"member": "V(110)", "note": "Its own record lists a doubt.", "PBEsol": 0.079, "r²SCAN+rVV10": 0.102, "RPBE": 0.075}, {"member": "Fe(110)", "RPBE": 0.158, "r²SCAN+rVV10": 0.177}, {"member": "Nb(110)", "r²SCAN+rVV10": 0.29, "PBEsol": 0.286, "RPBE": 0.22}, {"member": "Mo(110)", "r²SCAN+rVV10": 0.472, "PBEsol": 0.43, "RPBE": 0.371}, {"member": "Ta(110)", "r²SCAN+rVV10": 0.406, "PBEsol": 0.393, "RPBE": 0.308}, {"member": "W(110)", "r²SCAN+rVV10": 0.533, "PBEsol": 0.481, "RPBE": 0.402}], "agreement": {"margin": 0.02, "RPBE against r²SCAN+rVV10": {"on_each_member's_sign": {"agree": 6, "disagree": 0}, "on_each_pair's_order": {"agree": 15, "disagree": 0}, "mean_difference": -0.0743, "mean_absolute_difference_as_percent_of_the_mean_size": 22.5, "mean_absolute_difference_in_changes_between_members_as_percent_of_their_mean_size": 25.7}, "PBEsol against r²SCAN+rVV10": {"on_each_member's_sign": {"agree": 5, "disagree": 0}, "on_each_pair's_order": {"agree": 10, "disagree": 0}, "mean_difference": -0.0268, "mean_absolute_difference_as_percent_of_the_mean_size": 7.4, "mean_absolute_difference_in_changes_between_members_as_percent_of_their_mean_size": 12.0}}}, {"quantity": "adsorption energy, in eV", "methods_and_checks": ["Plane-wave PAW in the DFT code. Sites and paths were searched on a learned potential that was corrected to each member's first method, and were converged in every semilocal one, while any hybrid's values are single points. An adsorption energy is from the clean slab and the free atom, and is negative where the atom binds. Against 26 measured adsorption energies of metal atoms, nearly all on metals, r²SCAN+rVV10's median error is 26% (0.53 eV; always guessing the measured median gives 15%), and it binds too strongly in 21. That misses our mark of 10%."], "members": [{"member": "V(110)", "note": "Its own record lists a doubt.", "PBEsol": -3.476, "r²SCAN+rVV10": -3.371, "RPBE": -2.765}, {"member": "Fe(110)", "RPBE": -3.019, "r²SCAN+rVV10": -3.744}, {"member": "Nb(110)", "r²SCAN+rVV10": -3.397, "PBEsol": -3.389, "RPBE": -2.646}, {"member": "Mo(110)", "r²SCAN+rVV10": -3.816, "PBEsol": -3.815, "RPBE": -3.019}, {"member": "Ta(110)", "r²SCAN+rVV10": -3.696, "PBEsol": -3.625, "RPBE": -2.871}, {"member": "W(110)", "r²SCAN+rVV10": -3.91, "PBEsol": -3.874, "RPBE": -3.082}], "agreement": {"margin": 0.02, "all methods": {"on_each_member's_sign": {"agree": 6, "disagree": 0}, "on_each_pair's_order": {"agree": 13, "disagree": 1, "too_close_to_tell": 1}}, "RPBE against r²SCAN+rVV10": {"on_each_member's_sign": {"agree": 6, "disagree": 0}, "on_each_pair's_order": {"agree": 13, "disagree": 1, "too_close_to_tell": 1}, "mean_difference": 0.755, "mean_absolute_difference_as_percent_of_the_mean_size": 20.7, "mean_absolute_difference_in_changes_between_members_as_percent_of_their_mean_size": 36.4}, "PBEsol against r²SCAN+rVV10": {"on_each_member's_sign": {"agree": 5, "disagree": 0}, "on_each_pair's_order": {"agree": 9, "disagree": 1}, "mean_difference": 0.0022, "mean_absolute_difference_as_percent_of_the_mean_size": 1.2, "mean_absolute_difference_in_changes_between_members_as_percent_of_their_mean_size": 25.9}}}]}